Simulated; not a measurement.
{"formula": "La6MgAg", "space_group": "I4/mmm", "property": "Bader charges", "method": {"name": "r²SCAN, with Bader's analysis of the density", "program": "our DFT code", "known_error": "In our tests on over 100 crystals, our DFT code's and VASP's mean charges of an element differed by 0.01 e in the median, and by about 0.3 e at most, in perchlorates, where our DFT code's match a calculation with all the electrons."}, "notes": ["Sites are numbered by element in the order of the structure's list, and are given only where an element's atoms differ by 0.05 e or more.", "A Bader charge is not an oxidation state: in a salt it's usually smaller, and in an alloy it also counts how the atoms share the space.", "Our own script averages the atoms' charges, and gives any maximum of the density on a bond between two like atoms of a non-metal or metalloid to those atoms.", "Electrons between the atoms, as in an electride, count as an atom's unless the density has a maximum there.", "The remaining notes are on the crystal's structure and ground state.", "r²SCAN can give a metal moments that are too large, or that the real one lacks, and can choose the wrong order."], "values": {"mean_charges_e": {"La": 0.33, "Mg": -0.48, "Ag": -1.52}, "charges_of_unlike_sites_e": {"La1": 0.04, "La2": 0.48}, "mean_basin_volumes_Å3": {"La": 35.2, "Mg": 27.3, "Ag": 35.2}}, "structure": {"cell": {"a": 5.465, "c": 18.31}, "sites": [["La", "4e", 0, 0, 0.2483], ["La", "8g", 0, 0.5, 0.1086], ["Mg", "2a", 0, 0, 0], ["Ag", "2b", 0, 0, 0.5]], "relaxed_in": "r²SCAN", "starting_structure": "a calculated one from the Alexandria database"}, "ground_state": {"method": "r²SCAN", "program": "our DFT code", "energy_above_hull_meV_per_atom": 18, "magnetic_order": "antiferromagnetic"}, "run_times": {"this_property": ["Our DFT code, r²SCAN single point with Bader charges, 2 runs (16 atoms, 243 k-points, spin-polarised): 79 s to 1.8 min each on 16 vCPUs (AMD EPYC)."]}}